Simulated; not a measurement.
{"material": "amorphous P₂Zr₂O₉ on 4H-SiC", "family": "amorphous insulators on GaN and silicon carbide", "design": {"channel": "4H-SiC", "host": "P", "guest": "Zr", "share": 0.5, "nitrogen": 0}, "what": "one periodic stack of amorphous P₂Zr₂O₉ and 4H-SiC(0001), with two interfaces", "formula": "Zr16C120H24O84P16Si120", "method": "Quenched from the melt with the learned potential PET-MAD, and partly relaxed in r²SCAN with the channel's inner planes held. The barriers use this stack's line-up, HSE06 edges for the channel, and dielectric-dependent PBE0 edges for the vibrating glass. The channel is two mirrored halves, whose backs are capped with hydrogen and face each other across a gap.", "check_against_measurements": {"summary": "Barriers for holes were compared with 18 photoemission values from three groups, mostly of simple oxides on GaN. A change of insulator within one group's values was 0.63 eV off, against 1.03 eV for predicting no change, but among the metal oxides alone it was hardly better than predicting no change. Barriers for electrons failed the same check (1.6 eV off, no better than no change), and oxynitrides, the interface's own dipole and the other properties are unchecked.", "properties": {"barrier for holes": {"bar": "missed, with an error in a change of 0.63 eV, where 0.5 was allowed and predicting no change gives 1.03", "least_change_taken_as_resolved": "0.65 eV"}}, "failed": {"barrier for electrons": "an error in a change of 1.63 eV, against a bar of 0.50 and 1.60 for predicting no change"}}, "known_limit": "Against 12 measured cases on GaN and SiC, ten of this method's conduction edges were within about 0.8 eV, as often high as low. MgO's was about 3 eV too low, and that of an oxide of Al and Ti 1.5 eV too high. So a change in the barrier for electrons between insulators was no better than predicting none.", "caveats": ["By our own rule, a cell is partly crystallised if its cations' strongest Bragg peak is over half a perfect crystal's. Glassy ones have 0.15 to 0.4 of it, and some lie between.", "The hybrid's gaps of these glasses can miss those of real films by about 2 eV either way. Silica's is 9.9 eV against a measured 8.9 (Afanas'ev and Stesmans, 2000), and MgO's barriers on GaN are 2.3 eV for holes and 0.1 for electrons, against a measured 1.2 and 2.8 (Supardan and colleagues, 2019)."], "quench_ps": 13.8, "partly_crystallised": false, "strongest_bragg_peak_of_the_cations": 0.274, "barriers_ev": {"electrons": 2.098, "holes": 2.38}, "r2scan_gap_at_one_k_point_ev": 2.731, "largest_force_left_ev_angstrom": 0.169, "structure_from_learned_potential": {"lattice_angstrom": [[9.228, 5.328, 0.0], [-9.228, 5.328, 0.0], [0.0, 0.0, 45.818]], "sites_fractional": [["Si", 0.0055, 0.5081, 0.6006], ["Si", 0.1698, 0.8395, 0.5973], ["Si", 0.0078, 0.0042, 0.5998], ["Si", 0.1715, 0.3385, 0.5936], ["Si", 0.3341, 0.6688, 0.5942], ["Si", 0.3383, 0.1695, 0.599], ["Si", 0.5016, 0.5048, 0.5964], ["Si", 0.6696, 0.8439, 0.5986], ["Si", 0.5008, 0.9995, 0.598], ["Si", 0.6683, 0.3429, 0.6008], ["Si", 0.8396, 0.6733, 0.599], ["Si", 0.8482, 0.1731, 0.5988], ["C", 0.1686, 0.6711, 0.5841], ["C", 0.3385, 0.0051, 0.584], ["C", 0.1713, 0.17, 0.5843], ["C", 0.338, 0.5043, 0.5818], ["C", 0.5021, 0.8357, 0.5834], ["C", 0.5022, 0.338, 0.5849], ["C", 0.6694, 0.673, 0.5861], ["C", 0.8392, 0.0027, 0.5847], ["C", 0.6722, 0.1719, 0.5878], ["C", 0.8366, 0.5037, 0.5857], ["C", 0.0028, 0.8381, 0.5842], ["C", 0.0058, 0.3426, 0.5838], ["Si", 0.166, 0.667, 0.543], ["Si", 0.3343, 0.001, 0.5431], ["Si", 0.1671, 0.1662, 0.5431], ["Si", 0.3342, 0.5004, 0.5415], ["Si", 0.5006, 0.8341, 0.5425], ["Si", 0.5004, 0.3339, 0.5434], ["Si", 0.6674, 0.6681, 0.5437], ["Si", 0.8346, 0.0001, 0.5436], ["Si", 0.6679, 0.1681, 0.5445], ["Si", 0.834, 0.5003, 0.5441], ["Si", 0.0, 0.8342, 0.5434], ["Si", 0.0002, 0.3352, 0.543], ["C", 0.1667, 0.5, 0.5295], ["C", 0.3333, 0.8333, 0.5295], ["C", 0.1667, 1.0, 0.5295], ["C", 0.3333, 0.3333, 0.5295], ["C", 0.5, 0.6667, 0.5295], ["C", 0.5, 0.1667, 0.5295], ["C", 0.6667, 0.5, 0.5295], ["C", 0.8333, 0.8333, 0.5295], ["C", 0.6667, 1.0, 0.5295], ["C", 0.8333, 0.3333, 0.5295], ["C", 0.0, 0.6667, 0.5295], ["C", 0.0, 0.1667, 0.5295], ["Si", 0.1667, 0.5, 0.4882], ["Si", 0.3333, 0.8333, 0.4882], ["Si", 0.1667, 1.0, 0.4882], ["Si", 0.3333, 0.3333, 0.4882], ["Si", 0.5, 0.6667, 0.4882], ["Si", 0.5, 0.1667, 0.4882], ["Si", 0.6667, 0.5, 0.4882], ["Si", 0.8333, 0.8333, 0.4882], ["Si", 0.6667, 1.0, 0.4882], ["Si", 0.8333, 0.3333, 0.4882], ["Si", 0.0, 0.6667, 0.4882], ["Si", 0.0, 0.1667, 0.4882], ["C", 0.1667, 0.6667, 0.4744], ["C", 0.3333, 0.0, 0.4744], ["C", 0.1667, 0.1667, 0.4744], ["C", 0.3333, 0.5, 0.4744], ["C", 0.5, 0.8333, 0.4744], ["C", 0.5, 0.3333, 0.4744], ["C", 0.6667, 0.6667, 0.4744], ["C", 0.8333, 0.0, 0.4744], ["C", 0.6667, 0.1667, 0.4744], ["C", 0.8333, 0.5, 0.4744], ["C", 0.0, 0.8333, 0.4744], ["C", 0.0, 0.3333, 0.4744], ["Si", 0.1667, 0.6667, 0.4332], ["Si", 0.3333, 0.0, 0.4332], ["Si", 0.1667, 0.1667, 0.4332], ["Si", 0.3333, 0.5, 0.4332], ["Si", 0.5, 0.8333, 0.4332], ["Si", 0.5, 0.3333, 0.4332], ["Si", 0.6667, 0.6667, 0.4332], ["Si", 0.8333, 0.0, 0.4332], ["Si", 0.6667, 0.1667, 0.4332], ["Si", 0.8333, 0.5, 0.4332], ["Si", 0.0, 0.8333, 0.4332], ["Si", 0.0, 0.3333, 0.4332], ["C", 1.0, 0.5, 0.4196], ["C", 0.1667, 0.8333, 0.4196], ["C", 0.0, 0.0, 0.4196], ["C", 0.1667, 0.3333, 0.4196], ["C", 0.3333, 0.6667, 0.4196], ["C", 0.3333, 0.1667, 0.4196], ["C", 0.5, 0.5, 0.4196], ["C", 0.6667, 0.8333, 0.4196], ["C", 0.5, 1.0, 0.4196], ["C", 0.6667, 0.3333, 0.4196], ["C", 0.8333, 0.6667, 0.4196], ["C", 0.8333, 0.1667, 0.4196], ["Si", 1.0, 0.5, 0.3783], ["Si", 0.1667, 0.8333, 0.3783], ["Si", 0.0, 0.0, 0.3783], ["Si", 0.1667, 0.3333, 0.3783], ["Si", 0.3333, 0.6667, 0.3783], ["Si", 0.3333, 0.1667, 0.3783], ["Si", 0.5, 0.5, 0.3783], ["Si", 0.6667, 0.8333, 0.3783], ["Si", 0.5, 1.0, 0.3783], ["Si", 0.6667, 0.3333, 0.3783], ["Si", 0.8333, 0.6667, 0.3783], ["Si", 0.8333, 0.1667, 0.3783], ["C", 0.1667, 0.6667, 0.3645], ["C", 0.3333, 0.0, 0.3645], ["C", 0.1667, 0.1667, 0.3645], ["C", 0.3333, 0.5, 0.3645], ["C", 0.5, 0.8333, 0.3645], ["C", 0.5, 0.3333, 0.3645], ["C", 0.6667, 0.6667, 0.3645], ["C", 0.8333, 0.0, 0.3645], ["C", 0.6667, 0.1667, 0.3645], ["C", 0.8333, 0.5, 0.3645], ["C", 0.0, 0.8333, 0.3645], ["C", 0.0, 0.3333, 0.3645], ["H", 0.1667, 0.6667, 0.3412], ["H", 0.3333, 0.0, 0.3412], ["H", 0.1667, 0.1667, 0.3412], ["H", 0.3333, 0.5, 0.3412], ["H", 0.5, 0.8333, 0.3412], ["H", 0.5, 0.3333, 0.3412], ["H", 0.6667, 0.6667, 0.3412], ["H", 0.8333, 0.0, 0.3412], ["H", 0.6667, 0.1667, 0.3412], ["H", 0.8333, 0.5, 0.3412], ["H", 0.0, 0.8333, 0.3412], ["H", 0.0, 0.3333, 0.3412], ["Si", 0.9976, 0.4948, 0.9993], ["Si", 0.1702, 0.8374, 0.0008], ["Si", 0.0001, 0.0014, 0.0014], ["Si", 0.1587, 0.3257, 0.9987], ["Si", 0.3321, 0.6688, 0.9985], ["Si", 0.3278, 0.1595, 0.0013], ["Si", 0.4918, 0.4954, 0.0014], ["Si", 0.6655, 0.8282, 0.0003], ["Si", 0.4911, 0.9997, 0.999], ["Si", 0.6607, 0.3425, 0.9972], ["Si", 0.8365, 0.6748, 0.0008], ["Si", 0.8271, 0.1591, 0.9988], ["C", 0.1642, 0.665, 0.0126], ["C", 0.3318, 0.9991, 0.0161], ["C", 0.1665, 0.1671, 0.0146], ["C", 0.3268, 0.4989, 0.0124], ["C", 0.5, 0.8346, 0.0122], ["C", 0.495, 0.3309, 0.0137], ["C", 0.6632, 0.6619, 0.0142], ["C", 0.8289, 0.9952, 0.0144], ["C", 0.6624, 0.1709, 0.0105], ["C", 0.8322, 0.5023, 0.0117], ["C", 0.0023, 0.8351, 0.0145], ["C", 0.9945, 0.3285, 0.0134], ["Si", 0.1664, 0.6661, 0.0545], ["Si", 0.3331, 0.9999, 0.0559], ["Si", 0.1667, 0.167, 0.0553], ["Si", 0.3316, 0.4998, 0.0545], ["Si", 0.5001, 0.8338, 0.0544], ["Si", 0.4995, 0.3325, 0.055], ["Si", 0.6662, 0.666, 0.0553], ["Si", 0.8323, 0.9992, 0.0551], ["Si", 0.6658, 0.168, 0.0536], ["Si", 0.8329, 0.4999, 0.0543], ["Si", 0.0007, 0.8338, 0.0553], ["Si", 0.9991, 0.3323, 0.0545], ["C", 0.1667, 0.5, 0.0686], ["C", 0.3333, 0.8333, 0.0686], ["C", 0.1667, 1.0, 0.0686], ["C", 0.3333, 0.3333, 0.0686], ["C", 0.5, 0.6667, 0.0686], ["C", 0.5, 0.1667, 0.0686], ["C", 0.6667, 0.5, 0.0686], ["C", 0.8333, 0.8333, 0.0686], ["C", 0.6667, 1.0, 0.0686], ["C", 0.8333, 0.3333, 0.0686], ["C", 0.0, 0.6667, 0.0686], ["C", 0.0, 0.1667, 0.0686], ["Si", 0.1667, 0.5, 0.1099], ["Si", 0.3333, 0.8333, 0.1099], ["Si", 0.1667, 1.0, 0.1099], ["Si", 0.3333, 0.3333, 0.1099], ["Si", 0.5, 0.6667, 0.1099], ["Si", 0.5, 0.1667, 0.1099], ["Si", 0.6667, 0.5, 0.1099], ["Si", 0.8333, 0.8333, 0.1099], ["Si", 0.6667, 1.0, 0.1099], ["Si", 0.8333, 0.3333, 0.1099], ["Si", 0.0, 0.6667, 0.1099], ["Si", 0.0, 0.1667, 0.1099], ["C", 0.1667, 0.6667, 0.1237], ["C", 0.3333, 0.0, 0.1237], ["C", 0.1667, 0.1667, 0.1237], ["C", 0.3333, 0.5, 0.1237], ["C", 0.5, 0.8333, 0.1237], ["C", 0.5, 0.3333, 0.1237], ["C", 0.6667, 0.6667, 0.1237], ["C", 0.8333, 0.0, 0.1237], ["C", 0.6667, 0.1667, 0.1237], ["C", 0.8333, 0.5, 0.1237], ["C", 0.0, 0.8333, 0.1237], ["C", 0.0, 0.3333, 0.1237], ["Si", 0.1667, 0.6667, 0.1649], ["Si", 0.3333, 0.0, 0.1649], ["Si", 0.1667, 0.1667, 0.1649], ["Si", 0.3333, 0.5, 0.1649], ["Si", 0.5, 0.8333, 0.1649], ["Si", 0.5, 0.3333, 0.1649], ["Si", 0.6667, 0.6667, 0.1649], ["Si", 0.8333, 0.0, 0.1649], ["Si", 0.6667, 0.1667, 0.1649], ["Si", 0.8333, 0.5, 0.1649], ["Si", 0.0, 0.8333, 0.1649], ["Si", 0.0, 0.3333, 0.1649], ["C", 1.0, 0.5, 0.1785], ["C", 0.1667, 0.8333, 0.1785], ["C", 0.0, 0.0, 0.1785], ["C", 0.1667, 0.3333, 0.1785], ["C", 0.3333, 0.6667, 0.1785], ["C", 0.3333, 0.1667, 0.1785], ["C", 0.5, 0.5, 0.1785], ["C", 0.6667, 0.8333, 0.1785], ["C", 0.5, 1.0, 0.1785], ["C", 0.6667, 0.3333, 0.1785], ["C", 0.8333, 0.6667, 0.1785], ["C", 0.8333, 0.1667, 0.1785], ["Si", 1.0, 0.5, 0.2198], ["Si", 0.1667, 0.8333, 0.2198], ["Si", 0.0, 0.0, 0.2198], ["Si", 0.1667, 0.3333, 0.2198], ["Si", 0.3333, 0.6667, 0.2198], ["Si", 0.3333, 0.1667, 0.2198], ["Si", 0.5, 0.5, 0.2198], ["Si", 0.6667, 0.8333, 0.2198], ["Si", 0.5, 1.0, 0.2198], ["Si", 0.6667, 0.3333, 0.2198], ["Si", 0.8333, 0.6667, 0.2198], ["Si", 0.8333, 0.1667, 0.2198], ["C", 0.1667, 0.6667, 0.2336], ["C", 0.3333, 0.0, 0.2336], ["C", 0.1667, 0.1667, 0.2336], ["C", 0.3333, 0.5, 0.2336], ["C", 0.5, 0.8333, 0.2336], ["C", 0.5, 0.3333, 0.2336], ["C", 0.6667, 0.6667, 0.2336], ["C", 0.8333, 0.0, 0.2336], ["C", 0.6667, 0.1667, 0.2336], ["C", 0.8333, 0.5, 0.2336], ["C", 0.0, 0.8333, 0.2336], ["C", 0.0, 0.3333, 0.2336], ["H", 0.1667, 0.6667, 0.2569], ["H", 0.3333, 0.0, 0.2569], ["H", 0.1667, 0.1667, 0.2569], ["H", 0.3333, 0.5, 0.2569], ["H", 0.5, 0.8333, 0.2569], ["H", 0.5, 0.3333, 0.2569], ["H", 0.6667, 0.6667, 0.2569], ["H", 0.8333, 0.0, 0.2569], ["H", 0.6667, 0.1667, 0.2569], ["H", 0.8333, 0.5, 0.2569], ["H", 0.0, 0.8333, 0.2569], ["H", 0.0, 0.3333, 0.2569], ["O", 0.909, 0.7197, 0.8758], ["Zr", 0.2011, 0.9662, 0.6679], ["Zr", 0.2756, 0.9359, 0.7734], ["O", 0.2826, 0.2611, 0.8599], ["Zr", 0.7956, 0.5363, 0.6675], ["O", 0.4865, 0.9649, 0.6334], ["O", 0.3989, 0.8606, 0.8554], ["O", 0.1792, 0.5153, 0.9263], ["O", 0.7754, 0.1744, 0.8591], ["O", 0.0119, 0.1495, 0.8496], ["O", 0.2014, 0.3634, 0.6307], ["Zr", 0.2863, 0.2661, 0.7371], ["O", 0.9028, 0.3447, 0.739], ["O", 0.5257, 0.1401, 0.8544], ["O", 0.8419, 0.6758, 0.6341], ["P", 0.699, 0.262, 0.8537], ["P", 0.6123, 0.6951, 0.831], ["O", 0.9536, 0.5701, 0.6918], ["O", 0.1853, 0.2664, 0.7763], ["O", 0.7782, 0.9726, 0.7807], ["O", 0.8977, 0.0268, 0.6881], ["O", 0.6647, 0.7955, 0.9642], ["O", 0.9921, 0.4842, 0.9637], ["O", 0.327, 0.1387, 0.9656], ["O", 0.3237, 0.1163, 0.7522], ["P", 0.7296, 0.9306, 0.75], ["O", 0.9812, 0.3157, 0.6832], ["O", 0.4407, 0.6707, 0.913], ["O", 0.6663, 0.6019, 0.9287], ["O", 0.157, 0.5419, 0.7211], ["O", 0.9402, 0.3093, 0.9212], ["O", 0.5978, 0.0093, 0.8183], ["O", 0.8402, 0.8869, 0.734], ["Zr", 0.1392, 0.6014, 0.6776], ["O", 0.4288, 0.0833, 0.9208], ["O", 0.4816, 0.3683, 0.715], ["O", 0.6492, 0.3868, 0.961], ["O", 0.9624, 0.2484, 0.8001], ["O", 0.4031, 0.077, 0.6848], ["O", 0.7209, 0.0453, 0.732], ["P", 0.7603, 0.7572, 0.944], ["O", 0.6821, 0.6003, 0.8342], ["O", 0.9208, 0.6212, 0.8036], ["P", 0.9332, 0.6714, 0.7728], ["P", 0.3324, 0.5071, 0.6449], ["O", 0.2148, 0.9659, 0.869], ["O", 0.6852, 0.6051, 0.6916], ["O", 0.2979, 0.6987, 0.8076], ["Zr", 0.7881, 0.216, 0.7012], ["O", 0.7321, 0.8549, 0.8367], ["O", 0.0026, 0.0107, 0.9667], ["O", 0.4729, 0.3512, 0.918], ["Zr", 0.1042, 0.7805, 0.8913], ["O", 0.3248, 0.6363, 0.6307], ["O", 0.1304, 0.4699, 0.7709], ["P", 0.5619, 0.4438, 0.9421], ["O", 0.6533, 0.3657, 0.6361], ["O", 0.9779, 0.5676, 0.9146], ["O", 0.3609, 0.9972, 0.8132], ["O", 0.5581, 0.6836, 0.7989], ["P", 0.142, 0.2581, 0.8685], ["O", 0.7877, 0.6232, 0.7574], ["P", 0.5723, 0.9188, 0.6559], ["Zr", 0.4724, 0.2678, 0.6741], ["O", 0.1376, 0.3006, 0.9638], ["O", 0.593, 0.778, 0.7452], ["O", 0.1953, 0.8606, 0.9657], ["O", 0.8475, 0.7111, 0.9651], ["O", 0.6599, 0.8702, 0.6341], ["O", 0.0168, 0.5213, 0.636], ["O", 0.4024, 0.5004, 0.7486], ["Zr", 0.3918, 0.6698, 0.7739], ["O", 0.9017, 0.1818, 0.6319], ["O", 0.0384, 0.9053, 0.7012], ["O", 0.8241, 0.1336, 0.9642], ["O", 0.2254, 0.4387, 0.8161], ["O", 0.359, 0.8293, 0.7567], ["O", 0.8389, 0.8754, 0.9228], ["Zr", 0.2699, 0.6172, 0.8476], ["O", 0.1167, 0.1844, 0.9002], ["O", 0.2721, 0.774, 0.9171], ["O", 0.3419, 0.6841, 0.963], ["O", 0.0384, 0.0222, 0.6352], ["P", 0.3214, 0.6713, 0.9287], ["O", 0.4707, 0.5057, 0.6344], ["Zr", 0.6089, 0.5818, 0.7313], ["O", 0.4768, 0.4794, 0.9653], ["P", 0.3204, 0.0046, 0.9468], ["O", 0.3483, 0.1659, 0.6344], ["O", 0.0912, 0.6381, 0.8574], ["O", 0.235, 0.2008, 0.6822], ["P", 0.0137, 0.4658, 0.93], ["O", 0.0477, 0.8326, 0.7701], ["P", 0.9682, 0.9878, 0.713], ["Zr", 0.9835, 0.1423, 0.9384], ["O", 0.4545, 0.9921, 0.9643], ["O", 0.6864, 0.3237, 0.6892], ["P", 0.0417, 0.482, 0.7444], ["O", 0.7284, 0.3801, 0.876], ["O", 0.1824, 0.9737, 0.9244], ["O", 0.7454, 0.3431, 0.825], ["O", 0.4803, 0.647, 0.8503], ["P", 0.4662, 0.9894, 0.8355], ["Zr", 0.849, 0.5669, 0.8478], ["Zr", 0.3065, 0.1347, 0.8932], ["O", 0.1711, 0.848, 0.6319], ["P", 0.121, 0.3417, 0.7934], ["O", 0.2949, 0.499, 0.6762], ["Zr", 0.8173, 0.0663, 0.8264], ["Zr", 0.0454, 0.1906, 0.6622], ["O", 0.1587, 0.4084, 0.8699], ["O", 0.214, 0.7999, 0.6841], ["O", 0.0117, 0.6051, 0.7535], ["O", 0.0653, 0.1255, 0.7298], ["O", 0.6776, 0.0624, 0.6702], ["O", 0.4798, 0.7984, 0.6752]]}, "structure_after_r2scan": {"lattice_angstrom": [[9.228, 5.328, 0.0], [-9.228, 5.328, 0.0], [0.0, 0.0, 45.818]], "sites_fractional": [["Si", 0.0009, 0.5043, 0.6008], ["Si", 0.168, 0.836, 0.5974], ["Si", 0.0062, 0.0014, 0.5999], ["Si", 0.1703, 0.3356, 0.594], ["Si", 0.3312, 0.665, 0.5945], ["Si", 0.3377, 0.1665, 0.5996], ["Si", 0.5, 0.5024, 0.5965], ["Si", 0.6679, 0.8385, 0.5977], ["Si", 0.4994, 0.9945, 0.5983], ["Si", 0.6655, 0.3359, 0.5999], ["Si", 0.8362, 0.6698, 0.5988], ["Si", 0.8476, 0.1697, 0.5997], ["C", 0.1659, 0.6676, 0.5844], ["C", 0.3375, 0.0019, 0.5845], ["C", 0.1706, 0.1676, 0.5846], ["C", 0.3361, 0.5014, 0.5819], ["C", 0.4998, 0.8314, 0.5833], ["C", 0.5004, 0.3352, 0.585], ["C", 0.6675, 0.6696, 0.5855], ["C", 0.8377, 0.0001, 0.5849], ["C", 0.6709, 0.1671, 0.5878], ["C", 0.8337, 0.5003, 0.5855], ["C", 0.0011, 0.8351, 0.5844], ["C", 0.0044, 0.34, 0.5844], ["Si", 0.1655, 0.6664, 0.5431], ["Si", 0.3342, 0.0006, 0.5434], ["Si", 0.1671, 0.1658, 0.5432], ["Si", 0.334, 0.5001, 0.5416], ["Si", 0.4999, 0.8332, 0.5425], ["Si", 0.4999, 0.3334, 0.5434], ["Si", 0.667, 0.6673, 0.5434], ["Si", 0.8345, 0.9998, 0.5436], ["Si", 0.6678, 0.1669, 0.5445], ["Si", 0.8337, 0.4998, 0.544], ["Si", 0.9997, 0.8338, 0.5435], ["Si", 0.0, 0.3348, 0.5432], ["C", 0.1667, 0.5, 0.5295], ["C", 0.3333, 0.8333, 0.5295], ["C", 0.1667, 1.0, 0.5295], ["C", 0.3333, 0.3333, 0.5295], ["C", 0.5, 0.6667, 0.5295], ["C", 0.5, 0.1667, 0.5295], ["C", 0.6667, 0.5, 0.5295], ["C", 0.8333, 0.8333, 0.5295], ["C", 0.6667, 1.0, 0.5295], ["C", 0.8333, 0.3333, 0.5295], ["C", 0.0, 0.6667, 0.5295], ["C", 0.0, 0.1667, 0.5295], ["Si", 0.1667, 0.5, 0.4882], ["Si", 0.3333, 0.8333, 0.4882], ["Si", 0.1667, 1.0, 0.4882], ["Si", 0.3333, 0.3333, 0.4882], ["Si", 0.5, 0.6667, 0.4882], ["Si", 0.5, 0.1667, 0.4882], ["Si", 0.6667, 0.5, 0.4882], ["Si", 0.8333, 0.8333, 0.4882], ["Si", 0.6667, 1.0, 0.4882], ["Si", 0.8333, 0.3333, 0.4882], ["Si", 0.0, 0.6667, 0.4882], ["Si", 0.0, 0.1667, 0.4882], ["C", 0.1667, 0.6667, 0.4744], ["C", 0.3333, 0.0, 0.4744], ["C", 0.1667, 0.1667, 0.4744], ["C", 0.3333, 0.5, 0.4744], ["C", 0.5, 0.8333, 0.4744], ["C", 0.5, 0.3333, 0.4744], ["C", 0.6667, 0.6667, 0.4744], ["C", 0.8333, 0.0, 0.4744], ["C", 0.6667, 0.1667, 0.4744], ["C", 0.8333, 0.5, 0.4744], ["C", 0.0, 0.8333, 0.4744], ["C", 0.0, 0.3333, 0.4744], ["Si", 0.1667, 0.6667, 0.4332], ["Si", 0.3333, 0.0, 0.4332], ["Si", 0.1667, 0.1667, 0.4332], ["Si", 0.3333, 0.5, 0.4332], ["Si", 0.5, 0.8333, 0.4332], ["Si", 0.5, 0.3333, 0.4332], ["Si", 0.6667, 0.6667, 0.4332], ["Si", 0.8333, 0.0, 0.4332], ["Si", 0.6667, 0.1667, 0.4332], ["Si", 0.8333, 0.5, 0.4332], ["Si", 0.0, 0.8333, 0.4332], ["Si", 0.0, 0.3333, 0.4332], ["C", 1.0, 0.5, 0.4196], ["C", 0.1667, 0.8333, 0.4196], ["C", 0.0, 0.0, 0.4196], ["C", 0.1667, 0.3333, 0.4196], ["C", 0.3333, 0.6667, 0.4196], ["C", 0.3333, 0.1667, 0.4196], ["C", 0.5, 0.5, 0.4196], ["C", 0.6667, 0.8333, 0.4196], ["C", 0.5, 1.0, 0.4196], ["C", 0.6667, 0.3333, 0.4196], ["C", 0.8333, 0.6667, 0.4196], ["C", 0.8333, 0.1667, 0.4196], ["Si", 1.0, 0.5, 0.3783], ["Si", 0.1667, 0.8333, 0.3783], ["Si", 0.0, 0.0, 0.3783], ["Si", 0.1667, 0.3333, 0.3783], ["Si", 0.3333, 0.6667, 0.3783], ["Si", 0.3333, 0.1667, 0.3783], ["Si", 0.5, 0.5, 0.3783], ["Si", 0.6667, 0.8333, 0.3783], ["Si", 0.5, 1.0, 0.3783], ["Si", 0.6667, 0.3333, 0.3783], ["Si", 0.8333, 0.6667, 0.3783], ["Si", 0.8333, 0.1667, 0.3783], ["C", 0.1667, 0.6667, 0.3645], ["C", 0.3333, 0.0, 0.3645], ["C", 0.1667, 0.1667, 0.3645], ["C", 0.3333, 0.5, 0.3645], ["C", 0.5, 0.8333, 0.3645], ["C", 0.5, 0.3333, 0.3645], ["C", 0.6667, 0.6667, 0.3645], ["C", 0.8333, 0.0, 0.3645], ["C", 0.6667, 0.1667, 0.3645], ["C", 0.8333, 0.5, 0.3645], ["C", 0.0, 0.8333, 0.3645], ["C", 0.0, 0.3333, 0.3645], ["H", 0.1667, 0.6667, 0.3412], ["H", 0.3333, 0.0, 0.3412], ["H", 0.1667, 0.1667, 0.3412], ["H", 0.3333, 0.5, 0.3412], ["H", 0.5, 0.8333, 0.3412], ["H", 0.5, 0.3333, 0.3412], ["H", 0.6667, 0.6667, 0.3412], ["H", 0.8333, 0.0, 0.3412], ["H", 0.6667, 0.1667, 0.3412], ["H", 0.8333, 0.5, 0.3412], ["H", 0.0, 0.8333, 0.3412], ["H", 0.0, 0.3333, 0.3412], ["Si", 0.9989, 0.4956, 0.9992], ["Si", 0.1701, 0.8365, 0.0009], ["Si", 0.0001, 0.0012, 0.0014], ["Si", 0.1595, 0.326, 0.999], ["Si", 0.3313, 0.6679, 0.9989], ["Si", 0.328, 0.1592, 0.0015], ["Si", 0.4921, 0.4949, 0.0015], ["Si", 0.6654, 0.8276, 0.0003], ["Si", 0.4915, 0.999, 0.9992], ["Si", 0.6609, 0.3414, 0.9975], ["Si", 0.8363, 0.674, 0.0009], ["Si", 0.8277, 0.1596, 0.999], ["C", 0.164, 0.6646, 0.0129], ["C", 0.3318, 0.9986, 0.0162], ["C", 0.1667, 0.1667, 0.0147], ["C", 0.3274, 0.4987, 0.0125], ["C", 0.5, 0.8338, 0.0122], ["C", 0.4952, 0.3305, 0.0138], ["C", 0.6631, 0.6613, 0.0142], ["C", 0.8288, 0.995, 0.0144], ["C", 0.6627, 0.1701, 0.0106], ["C", 0.8328, 0.5019, 0.0115], ["C", 0.0023, 0.8348, 0.0144], ["C", 0.995, 0.3291, 0.0134], ["Si", 0.1662, 0.6661, 0.0545], ["Si", 0.333, 0.9997, 0.0559], ["Si", 0.1667, 0.1668, 0.0552], ["Si", 0.3316, 0.4995, 0.0545], ["Si", 0.5002, 0.8337, 0.0543], ["Si", 0.4993, 0.3322, 0.055], ["Si", 0.6662, 0.6658, 0.0552], ["Si", 0.8323, 0.999, 0.055], ["Si", 0.6658, 0.1679, 0.0537], ["Si", 0.8331, 0.4999, 0.0542], ["Si", 0.0009, 0.8338, 0.0552], ["Si", 0.9991, 0.3323, 0.0545], ["C", 0.1667, 0.5, 0.0686], ["C", 0.3333, 0.8333, 0.0686], ["C", 0.1667, 1.0, 0.0686], ["C", 0.3333, 0.3333, 0.0686], ["C", 0.5, 0.6667, 0.0686], ["C", 0.5, 0.1667, 0.0686], ["C", 0.6667, 0.5, 0.0686], ["C", 0.8333, 0.8333, 0.0686], ["C", 0.6667, 1.0, 0.0686], ["C", 0.8333, 0.3333, 0.0686], ["C", 0.0, 0.6667, 0.0686], ["C", 0.0, 0.1667, 0.0686], ["Si", 0.1667, 0.5, 0.1099], ["Si", 0.3333, 0.8333, 0.1099], ["Si", 0.1667, 1.0, 0.1099], ["Si", 0.3333, 0.3333, 0.1099], ["Si", 0.5, 0.6667, 0.1099], ["Si", 0.5, 0.1667, 0.1099], ["Si", 0.6667, 0.5, 0.1099], ["Si", 0.8333, 0.8333, 0.1099], ["Si", 0.6667, 1.0, 0.1099], ["Si", 0.8333, 0.3333, 0.1099], ["Si", 0.0, 0.6667, 0.1099], ["Si", 0.0, 0.1667, 0.1099], ["C", 0.1667, 0.6667, 0.1237], ["C", 0.3333, 0.0, 0.1237], ["C", 0.1667, 0.1667, 0.1237], ["C", 0.3333, 0.5, 0.1237], ["C", 0.5, 0.8333, 0.1237], ["C", 0.5, 0.3333, 0.1237], ["C", 0.6667, 0.6667, 0.1237], ["C", 0.8333, 0.0, 0.1237], ["C", 0.6667, 0.1667, 0.1237], ["C", 0.8333, 0.5, 0.1237], ["C", 0.0, 0.8333, 0.1237], ["C", 0.0, 0.3333, 0.1237], ["Si", 0.1667, 0.6667, 0.1649], ["Si", 0.3333, 0.0, 0.1649], ["Si", 0.1667, 0.1667, 0.1649], ["Si", 0.3333, 0.5, 0.1649], ["Si", 0.5, 0.8333, 0.1649], ["Si", 0.5, 0.3333, 0.1649], ["Si", 0.6667, 0.6667, 0.1649], ["Si", 0.8333, 0.0, 0.1649], ["Si", 0.6667, 0.1667, 0.1649], ["Si", 0.8333, 0.5, 0.1649], ["Si", 0.0, 0.8333, 0.1649], ["Si", 0.0, 0.3333, 0.1649], ["C", 1.0, 0.5, 0.1785], ["C", 0.1667, 0.8333, 0.1785], ["C", 0.0, 0.0, 0.1785], ["C", 0.1667, 0.3333, 0.1785], ["C", 0.3333, 0.6667, 0.1785], ["C", 0.3333, 0.1667, 0.1785], ["C", 0.5, 0.5, 0.1785], ["C", 0.6667, 0.8333, 0.1785], ["C", 0.5, 1.0, 0.1785], ["C", 0.6667, 0.3333, 0.1785], ["C", 0.8333, 0.6667, 0.1785], ["C", 0.8333, 0.1667, 0.1785], ["Si", 1.0, 0.5, 0.2198], ["Si", 0.1667, 0.8333, 0.2198], ["Si", 0.0, 0.0, 0.2198], ["Si", 0.1667, 0.3333, 0.2198], ["Si", 0.3333, 0.6667, 0.2198], ["Si", 0.3333, 0.1667, 0.2198], ["Si", 0.5, 0.5, 0.2198], ["Si", 0.6667, 0.8333, 0.2198], ["Si", 0.5, 1.0, 0.2198], ["Si", 0.6667, 0.3333, 0.2198], ["Si", 0.8333, 0.6667, 0.2198], ["Si", 0.8333, 0.1667, 0.2198], ["C", 0.1667, 0.6667, 0.2336], ["C", 0.3333, 0.0, 0.2336], ["C", 0.1667, 0.1667, 0.2336], ["C", 0.3333, 0.5, 0.2336], ["C", 0.5, 0.8333, 0.2336], ["C", 0.5, 0.3333, 0.2336], ["C", 0.6667, 0.6667, 0.2336], ["C", 0.8333, 0.0, 0.2336], ["C", 0.6667, 0.1667, 0.2336], ["C", 0.8333, 0.5, 0.2336], ["C", 0.0, 0.8333, 0.2336], ["C", 0.0, 0.3333, 0.2336], ["H", 0.1667, 0.6667, 0.2569], ["H", 0.3333, 0.0, 0.2569], ["H", 0.1667, 0.1667, 0.2569], ["H", 0.3333, 0.5, 0.2569], ["H", 0.5, 0.8333, 0.2569], ["H", 0.5, 0.3333, 0.2569], ["H", 0.6667, 0.6667, 0.2569], ["H", 0.8333, 0.0, 0.2569], ["H", 0.6667, 0.1667, 0.2569], ["H", 0.8333, 0.5, 0.2569], ["H", 0.0, 0.8333, 0.2569], ["H", 0.0, 0.3333, 0.2569], ["O", 0.9165, 0.7208, 0.8755], ["Zr", 0.208, 0.9601, 0.6679], ["Zr", 0.2818, 0.8759, 0.7713], ["O", 0.2811, 0.2544, 0.8595], ["Zr", 0.8003, 0.5187, 0.6638], ["O", 0.4851, 0.954, 0.6336], ["O", 0.4017, 0.8504, 0.8495], ["O", 0.1848, 0.5151, 0.925], ["O", 0.7901, 0.1724, 0.8539], ["O", 0.0088, 0.1211, 0.8501], ["O", 0.202, 0.3597, 0.6311], ["Zr", 0.2889, 0.2164, 0.7388], ["O", 0.8918, 0.3049, 0.7389], ["O", 0.539, 0.1314, 0.8496], ["O", 0.8332, 0.6696, 0.6339], ["P", 0.7102, 0.2567, 0.8494], ["P", 0.5939, 0.6775, 0.8346], ["O", 0.9472, 0.5724, 0.6925], ["O", 0.2089, 0.2293, 0.7803], ["O", 0.7867, 0.9399, 0.78], ["O", 0.9075, 0.0346, 0.6908], ["O", 0.6652, 0.7951, 0.9643], ["O", 0.0002, 0.4875, 0.9634], ["O", 0.3264, 0.1369, 0.9658], ["O", 0.3119, 0.0561, 0.7504], ["P", 0.7283, 0.8952, 0.7496], ["O", 0.9871, 0.3107, 0.6839], ["O", 0.4536, 0.6728, 0.9166], ["O", 0.667, 0.5993, 0.9288], ["O", 0.1281, 0.5459, 0.7253], ["O", 0.9429, 0.3121, 0.921], ["O", 0.6107, 0.9988, 0.8144], ["O", 0.8374, 0.8568, 0.7313], ["Zr", 0.1281, 0.589, 0.6801], ["O", 0.4277, 0.0803, 0.9211], ["O", 0.4894, 0.3219, 0.7191], ["O", 0.649, 0.3858, 0.9611], ["O", 0.9829, 0.2252, 0.8002], ["O", 0.4109, 0.0658, 0.6838], ["O", 0.7106, 0.0064, 0.7325], ["P", 0.7595, 0.7556, 0.944], ["O", 0.6568, 0.5775, 0.8397], ["O", 0.9041, 0.6431, 0.8058], ["P", 0.9259, 0.6323, 0.7737], ["P", 0.3317, 0.5055, 0.6454], ["O", 0.2279, 0.9667, 0.8693], ["O", 0.6514, 0.5412, 0.6877], ["O", 0.2687, 0.6842, 0.8002], ["Zr", 0.7888, 0.1869, 0.7007], ["O", 0.7176, 0.8354, 0.8397], ["O", 0.0027, 0.0113, 0.9666], ["O", 0.4736, 0.3491, 0.9181], ["Zr", 0.1135, 0.7814, 0.8908], ["O", 0.3161, 0.6293, 0.631], ["O", 0.1378, 0.4087, 0.7635], ["P", 0.5621, 0.4424, 0.9423], ["O", 0.6504, 0.3494, 0.6354], ["O", 0.9844, 0.5709, 0.9144], ["O", 0.3761, 0.9911, 0.8078], ["O", 0.5434, 0.6653, 0.8022], ["P", 0.1368, 0.2457, 0.867], ["O", 0.7883, 0.5795, 0.7553], ["P", 0.5682, 0.9004, 0.6551], ["Zr", 0.4872, 0.2601, 0.6747], ["O", 0.1392, 0.3017, 0.9639], ["O", 0.5992, 0.7366, 0.7468], ["O", 0.1968, 0.859, 0.9657], ["O", 0.8467, 0.7108, 0.9653], ["O", 0.6558, 0.8544, 0.6334], ["O", 0.9993, 0.5137, 0.6368], ["O", 0.4077, 0.4664, 0.7482], ["Zr", 0.391, 0.6309, 0.7721], ["O", 0.9024, 0.1786, 0.6328], ["O", 0.0328, 0.8908, 0.6976], ["O", 0.8269, 0.1366, 0.9643], ["O", 0.2456, 0.4396, 0.8102], ["O", 0.3863, 0.7963, 0.752], ["O", 0.8378, 0.8714, 0.9224], ["Zr", 0.2572, 0.608, 0.8419], ["O", 0.1181, 0.1866, 0.8999], ["O", 0.2803, 0.7742, 0.9164], ["O", 0.3328, 0.6808, 0.9636], ["O", 0.0364, 0.0194, 0.6354], ["P", 0.3272, 0.671, 0.9291], ["O", 0.4699, 0.507, 0.6343], ["Zr", 0.6069, 0.538, 0.7298], ["O", 0.4764, 0.4772, 0.9653], ["P", 0.3206, 0.0034, 0.9472], ["O", 0.3485, 0.1634, 0.6352], ["O", 0.0987, 0.6374, 0.8569], ["O", 0.2358, 0.1857, 0.6851], ["P", 0.0198, 0.4684, 0.9297], ["O", 0.0571, 0.7701, 0.7626], ["P", 0.9695, 0.9712, 0.7129], ["Zr", 0.9851, 0.1452, 0.9389], ["O", 0.4549, 0.9918, 0.9646], ["O", 0.6981, 0.3019, 0.6876], ["P", 0.0255, 0.4409, 0.7474], ["O", 0.7324, 0.3654, 0.8736], ["O", 0.1813, 0.9716, 0.9246], ["O", 0.7564, 0.3476, 0.8219], ["O", 0.4597, 0.6331, 0.8531], ["P", 0.4775, 0.9829, 0.8306], ["Zr", 0.8377, 0.5628, 0.8486], ["Zr", 0.3066, 0.1349, 0.8941], ["O", 0.1676, 0.8415, 0.6321], ["P", 0.1392, 0.3125, 0.7916], ["O", 0.2924, 0.4907, 0.6766], ["Zr", 0.8216, 0.0427, 0.8247], ["Zr", 0.0542, 0.1885, 0.6623], ["O", 0.1432, 0.391, 0.864], ["O", 0.217, 0.7898, 0.6843], ["O", 0.976, 0.513, 0.771], ["O", 0.0657, 0.0904, 0.7338], ["O", 0.6768, 0.0395, 0.6699], ["O", 0.477, 0.7794, 0.6745]]}, "definitions": "The barrier for holes is the channel's valence edge less the insulator's, and that for electrons is the insulator's conduction edge less the channel's. By our own rule, the glass's valence edge passes over one filled level for every 20 anions, which in oxides usually puts it 0.2 to 0.7 eV under the highest, and with nitrogen can put it further. Its conduction edge passes over up to as many empty levels that are spread over fewer than ten atoms.", "run_times": ["r²SCAN and HSE06 on the channel's crystal (8 atoms): 8 s on 16 vCPUs (Intel Xeon).", "melt, quench and vibrations of the glass with PET-MAD, 6 runs (104 atoms): 822 to 900 s each on 4 vCPUs (Intel Xeon).", "r²SCAN relaxation of the glass in the DFT code, 6 runs (104 atoms): 122 to 902 s each on 16 vCPUs (AMD EPYC, Intel Xeon).", "levels of the glass in the DFT code, once with HSE06 and twice with dielectric-dependent PBE0, 6 runs (104 atoms): 188 to 591 s each on 16 vCPUs (AMD EPYC, Intel Xeon).", "melt and quench of the insulator on the channel with PET-MAD, 10 runs (284 atoms): 735 to 1,590 s each on 16 vCPUs (AMD EPYC, Intel Xeon).", "r²SCAN relaxation of the stack in the DFT code, 10 runs (380 atoms): 234 to 702 s each on 16 vCPUs (AMD EPYC, Intel Xeon)."]}